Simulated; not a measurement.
{"formula": "Ca6Fe7V3O24", "space_group": "I-43d", "property": "magnetic ordering temperature, exchange couplings and magnons", "method": {"name": "r²SCAN linear response, with a classical Monte Carlo", "program": "The DFT code and UppASD 6.0.2", "known_error": "On insulators it came within a fifth of the measured ordering temperature for 10 of 16 in our first test, but within a quarter for only 3 of 11 in a second, where it gave 0.5 to 5 times the measured one."}, "notes": ["The spins are turned slightly, with all the electrons free to relax, and the energy is mapped on E = −Σ J e·e over pairs of unit vectors, so a positive J favours parallel spins.", "In a ferrimagnet the Curie–Weiss temperature describes only the susceptibility far above the transition, and says little about the transition itself.", "The magnons are from linear spin-wave theory without anisotropy.", "In our runs on cells with fewer spins, where it is known, the moment that turns with each is usually 4 to 30% larger than a spin's size as it's given here, and more for the heavier d metals. So the magnons' bandwidth, and any speed, are probably too high by as much.", "The response is on a k-mesh of 27 points, with 812 empty bands and a smearing of 0.05 eV.", "The response leaves out the U with which the crystal was relaxed.", "The Curie–Weiss temperature is much rougher than an ordering temperature, and can have the wrong sign where couplings compete.", "The spins' sizes are as the DFT code shares out the whole cell's spin among its atoms, which gives them much of what they induce around them.", "A coupling's neighbours are the number of such pairs that an atom of its first site has, on average.", "With the same couplings, quantum spins S would have mean-field and Curie–Weiss temperatures (S + 1)/S times as large as these classical ones.", "For Cr, Mn, Fe and Ni, r²SCAN's couplings are about 1.1 to 1.7 times too strong (judging by Alaei et al., arXiv:2504.15764). Classical spins order too low, which partly hides that in the temperature.", "An element's sites are numbered as they come in the structure.", "The remaining notes are on the crystal's structure and ground state.", "In our tests on oxides, the gap in r²SCAN with a U missed measured ones by 0.5 eV on average, and was about as often too wide as too narrow.", "r²SCAN+U can choose the wrong magnetic order, or give one to a crystal that really has none."], "structure": {"cell": {"a": 12.463}, "sites": [["Ca", "24d", 0.1248, 0, 0.25], ["Fe", "12a", 0.375, 0, 0.25], ["Fe", "16c", 0.2368, 0.2368, 0.2368], ["V", "12b", 0.875, 0, 0.25], ["O", "48e", 0.0268, 0.0602, 0.6543], ["O", "48e", 0.04, 0.4579, 0.1497]], "relaxed_in": "r²SCAN+U (U = 2.5 eV on Fe and 1 eV on V)", "starting_structure": "a calculated one from the Materials Project"}, "values": {"curie_temperature_K": 630, "mean_field_temperature_K": 1110, "curie_weiss_temperature_K": -1160, "model_keeps_the_order": true, "magnon_bandwidth_meV": 152, "spin_wave_stiffness_meV_Å2": 1400, "exchange_stiffness_pJ_per_m": 5.8, "mean_spins_as_shares_of_the_whole_spin_μB": {"Fe1": 4.19, "Fe2": 4.38}, "chief_couplings": [{"pair": "Fe1–Fe2", "distance_Å": 3.42, "neighbours": 4, "spins": "opposed", "J_meV": -85.6}, {"pair": "Fe1–Fe1", "distance_Å": 5.83, "neighbours": 8, "spins": "parallel", "J_meV": -2.0}, {"pair": "Fe2–Fe2", "distance_Å": 5.91, "neighbours": 3, "spins": "parallel", "J_meV": -0.9}]}, "measured": ["Measured on Ca3Fe2(Fe1.5V1.5)O12 (alloy, garnet, Ia-3d): Curie temperature 493 K (ceramic)."], "ground_state": {"method": "r²SCAN+U", "program": "dft", "energy_above_hull_meV_per_atom": 0, "magnetic_order": "ferrimagnetic"}, "notes_on_the_results": {"notes": ["In this calculation it is an insulator.", "All of one atom's couplings add up to: Fe1 +326, Fe2 +255 meV. In such a sum each counts as positive where it favours this order. The model fades them out between 7 and 14 Å, and each sum is of the faded ones, though the chief couplings are given whole. In the model, parallel spins lie 293 meV per spin above this order, with the structure held.", "In the model this order is stable against every small turn, so no spiral, canting or other order lies lower."]}, "run_times": {"this_property": ["r²SCAN single point (80 atoms, 3×3×3 k-mesh, spin-polarised, light settings): 45 s on 16 vCPUs (Intel Xeon).", "r²SCAN single point with exchange couplings (80 atoms, 3×3×3 k-mesh, spin-polarised): 44 min on 32 vCPUs (Intel Xeon).", "UppASD, classical Heisenberg Monte Carlo temperature scan with the model's ground state and spin waves (14 spins and 1,210 couplings per cell, supercells of some thousands of spins): 15 s on 16 vCPUs (Intel Xeon).", "Together these used 24 vCPU-hours."]}}